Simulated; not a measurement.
{"formula": "ZrMo2O8", "space_group": "C2/c", "property": "relaxed structure and formation energy", "method": {"name": "r²SCAN", "program": "dft", "known_error": "On oxides and halides in our tests, it missed measured formation enthalpies by 0.07 eV per atom and volumes by 1% on average. Its competing phases and elements may have used any of our builds. Put on one zero, their energies agreed within 0.13 meV per atom in nine of ten, but about one magnetic run in fifty ended in another state."}, "notes": ["A learned potential took the relaxation's first steps, and DFT finished it. No distortion of lower symmetry was looked for, except any that an order of spins or orbitals brings, so the crystal may be unstable against one.", "The hull is built from a list of measured and predicted phases of these elements, in the same method. Most of those were relaxed by a learned potential and then loosely by DFT, which in a few left the potential's cell as it was.", "In our tests the cohesive energies of 22 transition metals missed by 0.4 eV per atom on average, and a compound carries its elements' errors in proportion.", "A label such as O1 counts that element's sites, in the structure's order.", "The formation energy is relative to ω-Zr (lower in r²SCAN than its usual form), bcc Mo and O₂ molecules.", "In a wide-gap oxide of Ti, V, Nb, Ta, Mo or W, the gap in r²SCAN is typically 0 to 15% below the measured edge of absorption, by our tests."], "structure": {"cell": {"a": 11.479, "b": 7.92, "c": 7.48, "beta": 122.27}, "sites": [["Zr", "4e", 0, 0.0198, 0.25], ["Mo", "8f", 0.2171, 0.2782, 0.7584], ["O", "8f", 0.0938, 0.1135, 0.5805], ["O", "8f", 0.1323, 0.4619, 0.6656], ["O", "8f", 0.1465, 0.2035, 0.2871], ["O", "8f", 0.1537, 0.1645, 0.9384]], "relaxed_in": "r²SCAN", "before_relaxation": {"source": "a measured one from the Crystallography Open Database", "space_group": "C2/c", "cell": {"a": 11.433, "b": 7.935, "c": 7.46, "beta": 122.32}, "sites": [["Zr", "4e", 0, 0.0178, 0.25], ["Mo", "8f", 0.2149, 0.2793, 0.7577], ["O", "8f", 0.0921, 0.1148, 0.5772], ["O", "8f", 0.1293, 0.4625, 0.6677], ["O", "8f", 0.1499, 0.1997, 0.2881], ["O", "8f", 0.1531, 0.1635, 0.9378]]}}, "values": {"formation_energy_eV_per_atom": -2.535, "energy_above_hull_meV_per_atom": 0, "cohesive_energy_eV_per_atom": 6.14, "band_gap_eV": 3.32, "gap_is_direct": false, "least_direct_gap_eV": 3.4, "density_g_per_cm3": 4.75, "volume_Å3_per_atom": 13.07, "magnetic_order": "none", "dimensions_of_bonding": 3, "is_polar": false, "nearest_neighbours_Å": {"Mo–O": 1.68, "Zr–O": 2.13}, "neighbours": {"Zr": "8 O at 2.13 to 2.31 Å [ZrO₈ triangular dodecahedron]", "Mo": "5 O at 1.68 to 2.05 Å [distorted MoO₅ square pyramid]", "O1": "1 Mo at 1.86 Å and 2 Zr at 2.23 and 2.31 Å", "O2": "1 Mo at 1.68 Å", "O3": "1 Mo at 1.78 Å and 1 Zr at 2.13 Å (Mo–O–Zr 138°)", "O4": "2 Mo at 1.99 and 2.05 Å and 1 Zr at 2.14 Å"}, "shortest_distances_of_other_pairs_Å": {"Mo–Mo": 3.3, "Zr–Mo": 3.41, "Zr–Zr": 3.75}, "lowest_mixture_of_other_formulas": [{"formula": "MoO3", "space_group": "P2_1/c", "share_of_atoms": 0.727, "formation_energy_eV_per_atom": -2.069, "structure_is_from": "the Materials Project"}, {"formula": "ZrO2", "space_group": "P2_1/c", "share_of_atoms": 0.273, "formation_energy_eV_per_atom": -3.742, "structure_is_from": "the Materials Project"}], "energy_above_that_mixture_meV_per_atom": -9}, "measured": ["Measured at an unlisted temperature: a = 11.433 Å, b = 7.935 Å, c = 7.460 Å and β = 122.32° (Doklady Akademii Nauk SSSR 305, 91, 1989; COD 1540280). The relaxed volume is 0.5% larger. In the measured cell, the relaxed fractional coordinates put every atom within 0.05 Å of its measured place.", "Measured: density 4.771 g/cm³ (monoclinic, powder, X-ray density, X-ray diffraction).", "Measured: volume 13.00 Å³/atom (diffraction)."], "notes_on_the_results": {"notes": ["Through its 8 O, Zr shares edges with 2 Zr and 2 Mo, and corners with 6 Mo. Through its 5 O, Mo shares edges with 1 Zr and 1 Mo, and corners with 3 Zr.", "The MoO₃ in the mixture lies 28 meV per atom below a measured form, which is in space group Pnma (COD 9014987).", "Another structure of this formula, one from the Materials Project in space group P-31c, lies 5 meV per atom above the crystal, which counts as a tie, and its volume is about 24% larger.", "The relaxed crystal is itself among the listed phases, one from the Materials Project, and the Materials Project or the COD lists a sample in its space group.", "No moments survive from a start with parallel spins.", "The band gap is indirect, from the zone-boundary point k = (1, 0, 0) to Γ. The least direct gap lies at Γ. Here k is in the reciprocal axes of the conventional cell."]}, "run_times": {"relaxation_and_ground_state": ["r²SCAN single point (22 atoms, 36 k-points, spin-polarised): 17 s on 4 vCPUs (AMD EPYC).", "r²SCAN single point (22 atoms, 144 k-points): 9 s on 16 vCPUs (AMD EPYC).", "r²SCAN relaxation (22 atoms, 36 k-points, 7 steps): 9 s on 16 vCPUs (AMD EPYC).", "r²SCAN single point with band energies (22 atoms, 36 k-points, bands at 68 k-points): 12 s on 16 vCPUs (AMD EPYC).", "r²SCAN single point with band energies (22 atoms, 36 k-points, bands at 10 k-points): 11 s on 4 vCPUs (AMD EPYC).", "Together these used 9.9 vCPU-minutes."]}}